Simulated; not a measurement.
{"formula": "Y3AlC", "space_group": "Pm-3m", "property": "Seebeck coefficient against doping and temperature", "of": {"carriers": "electrons"}, "method": {"name": "Boltzmann equation at a constant relaxation time, on HSE06's bands with spin–orbit coupling, as our own script fitted them to its levels and r²SCAN's", "program": "The DFT code and BoltzTraP2 26.3.1", "known_error": "In our tests on five undoped semimetals at 300 K, it had the wrong sign in two, and missed the measured coefficients by 8 to 79 μV/K, while it gave another, Fe₂VAl, a false gap of about 1 eV. In later tests with the DFT code on ScAs and WSi₂, whose bands overlap by over 1 eV, it had the right signs, and missed their small coefficients by up to 7 μV/K. Our only test on a doped crystal whose bands overlap by over 0.1 eV in r²SCAN was Cu₃SbSe₄, which is really a semiconductor, and there it missed measured coefficients by up to 370 μV/K."}, "notes": ["BoltzTraP2 interpolated the bands from 201 k-points that symmetry leaves distinct, and misses further points near the edges by about 2 meV.", "Each mass is that of one parabolic band with as many electrons and the same conductivity or Seebeck coefficient. Those are of the electrons alone, and count the undoped crystal's own among them.", "While one sign of carrier conducts, the coefficient depends on how the relaxation time changes with energy, and not on its length. The second set of values has scattering in proportion to the density of states, which in doped crystals missed measurements by more, nearly always falling short, and sometimes had the wrong sign. Among undoped semimetals it had the measured sign in CoSi, NbP, NbAs, TaAs and ScAs, but on r²SCAN's bands not in Fe₂VAl.", "Doping only moves the Fermi level in the static crystal's bands, which is crude at 10²¹ per cm³. Phonon drag and polarons are left out, and whether the crystal can be so doped or so heated isn't calculated."], "caution": "Some of these results are doubtful; see the notes after them.", "structure": {"cell": {"a": 4.887}, "sites": [["Y", "3c", 0, 0.5, 0.5], ["Al", "1a", 0, 0, 0], ["C", "1b", 0.5, 0.5, 0.5]], "relaxed_in": "r²SCAN", "starting_structure": "a calculated one from the Materials Project"}, "values": {"net_doping_per_cm3": [1e+18, 1e+19, 1e+20, 1e+21], "seebeck_coefficient_microvolt_per_K": {"300 K": [-32, -34, -40, -28], "600 K": [-30, -32, -45, -52], "900 K": [-23, -24, -39, -72]}, "seebeck_coefficient_with_scattering_by_density_of_states_microvolt_per_K": {"300 K": [14, 13, 5, -10], "600 K": [12, 11, 6, -20], "900 K": [0, 0, -2, -24]}, "conductivity_over_relaxation_time_1e18_per_ohm_m_s": {"300 K": [16, 16, 19, 43], "600 K": [19, 19, 20, 43], "900 K": [23, 23, 24, 43]}, "undoped_seebeck_coefficient_microvolt_per_K": {"300 K": -32, "600 K": -30, "900 K": -23}, "undoped_seebeck_coefficient_with_scattering_by_density_of_states_microvolt_per_K": {"300 K": 14, "600 K": 12, "900 K": 0}, "undoped_conductivity_over_relaxation_time_1e18_per_ohm_m_s": {"300 K": 16, "600 K": 19, "900 K": 23}, "undoped_carriers_of_each_sign_per_cm3": {"300 K": 9.3e+19, "600 K": 1.3e+20, "900 K": 2.1e+20}, "fermi_level_above_the_conduction_band_bottom_eV": {"300 K": [0.13, 0.14, 0.17, 0.36], "600 K": [0.12, 0.12, 0.15, 0.35], "900 K": [0.12, 0.12, 0.14, 0.34]}, "conductivity_mass_in_electron_masses": {"300 K": [0.27, 0.27, 0.31, 0.66], "600 K": [0.36, 0.36, 0.39, 0.67], "900 K": [0.46, 0.46, 0.48, 0.69]}, "seebeck_mass_in_electron_masses": {"300 K": [0.75, 0.76, 0.83, 0.93], "600 K": [0.78, 0.78, 0.8, 0.95], "900 K": [0.84, 0.85, 0.86, 0.99]}, "highest_power_factor_over_relaxation_time_1e10_W_per_m_K2_s": {"300 K": 3.3, "600 K": 12, "900 K": 22}, "doping_at_that_power_factor_per_cm3": {"300 K": 2e+20, "600 K": 1e+21, "900 K": 1e+21}, "seebeck_coefficient_at_that_power_factor_microvolt_per_K": {"300 K": -40, "600 K": -52, "900 K": -72}, "overlap_of_these_bands_eV": 0.27}, "ground_state": {"method": "r²SCAN", "program": "dft", "energy_above_hull_meV_per_atom": 0, "magnetic_order": "none"}, "notes_on_the_results": {"notes": ["The bands are r²SCAN's, corrected by a fit to HSE06's own levels at 76 k-points. Near the edges the fit misses a point that is left out of it by about 10 meV, on average.", "The bands have an overlap of 0.27 eV, against an overlap of 0.17 eV in r²SCAN with spin–orbit coupling. A narrow gap or an overlap can change much with the method, and these results with it.", "Within 0.3 eV of their bottom, the conduction bands have minima at a point near k = (0.19, 0, 0) (6 valleys). Here k is in the reciprocal axes of the conventional cell. Valleys with a barrier of under 15 meV between them count as one.", "If the real crystal has a gap, even HSE06 may leave it too narrow or closed, since the structure was relaxed without one, which can move the bonds that set it.", "The undoped crystal's own electrons and holes change the coefficient by 10 μV/K or more up to 10²⁰ per cm³ at 300 K, up to 10²⁰ at 600 K and up to 10²¹ at 900 K, and the second set's often at heavier doping and lower temperature too. Those values hang on the overlap, and on giving electrons and holes the same relaxation time.", "The undoped values hang on the overlap, and the coefficient above all on the assumption that electrons and holes have the same relaxation time. At 300 and 600 K the two sets disagree even in its sign, so the bands alone don't settle it.", "The highest power factor is sought among the dopings of 10¹⁷ to 10²¹ per cm³ that give the coefficient the carriers' own sign, and leave the Fermi level within 0.5 eV of the overlap. At 600 and 900 K it is still rising at one of those limits. At 300, 600 and 900 K its coefficient is under 100 μV/K in size, so the carriers' own conduction of heat would leave a poor thermoelectric.", "The remaining notes are on the crystal's structure and ground state.", "The ground state's bands, in r²SCAN, touch or overlap only slightly, and that functional can close a real gap."]}, "run_times": {"this_property": ["r²SCAN+SOC single point with band energies, 4 runs (5 atoms, 500 k-points): from 12 s (bands at 8 k-points) to 14 s (bands at 29 k-points) on 4 vCPUs (AMD EPYC), summing to 52 s.", "r²SCAN+SOC single point with band energies, 3 runs (5 atoms, 500 k-points): from 10 s (bands at 55 k-points) to 11 s (bands at 51 k-points) on 16 vCPUs (AMD EPYC), summing to 31 s.", "Gaussian-process model of a hybrid's correction to the bands, 4 runs: 1 to 2 s each on 4 vCPUs, summing to 6 s.", "HSE06+SOC single point with band energies, 3 runs (5 atoms, 54 k-points, light settings): from 3.0 min (bands at 20 k-points) to 5.1 min (bands at 28 k-points) on 16 vCPUs (AMD EPYC), summing to 12 min.", "BoltzTraP2, band interpolation and Boltzmann transport (5 atoms, 8 bands, 201 irreducible k-points): 10 s on 4 vCPUs (AMD EPYC).", "BoltzTraP2, band interpolation and search for valleys (5 atoms, 8 bands, 201 irreducible k-points): 8 s on 4 vCPUs (AMD EPYC).", "Together these used 3.3 vCPU-hours."]}}